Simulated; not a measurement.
{"formula": "Ti4SiC2", "space_group": "Cmcm", "property": "plasma frequency and Fermi velocity", "method": {"name": "r²SCAN", "program": "The DFT code and BoltzTraP2 26.3.1", "known_error": "In our tests on 28 metals, its plasma frequencies missed the measured ones by 13% in the median and were mostly too high, most of all in the magnets Fe and FeSn, at 1.7 and 2.6 times the measured."}, "notes": ["BoltzTraP2 interpolated the bands from 220 irreducible k-points. The sums over the Fermi surface are at 300 K, without spin–orbit coupling. The plasma frequency is Drude's, unscreened. All electrons are taken to have one mean free path λ, which isn't calculated. Correlations that make electrons heavier are left out."], "structure": {"cell": {"a": 3.14, "b": 10.388, "c": 10.898}, "sites": [["Ti", "4a", 0, 0, 0], ["Ti", "4c", 0, 0.4197, 0.25], ["Ti", "8f", 0, 0.2623, 0.6062], ["Si", "4c", 0, 0.1097, 0.25], ["C", "8f", 0, 0.365, 0.0606]], "relaxed_in": "r²SCAN", "starting_structure": "a calculated one from the Alexandria database"}, "values": {"plasma_frequency_eV": 3.29, "rms_fermi_velocity_1e5_m_per_s": 3.49, "resistivity_times_mean_free_path_1e-16_ohm_m2": 16.4, "lowest_plasma_frequency_eV": 2.66, "highest_plasma_frequency_eV": 4.25, "resistivity_times_mean_free_path_along_best_axis_1e-16_ohm_m2": 9.92, "resistivity_times_mean_free_path_along_worst_axis_1e-16_ohm_m2": 25.4}, "ground_state": {"method": "r²SCAN", "program": "dft", "energy_above_hull_meV_per_atom": 47, "magnetic_order": "none"}, "notes_on_the_results": {"notes": ["The plasma frequency is 4.25 eV along a, 2.71 along b and 2.66 along c, with a root mean square of 3.29. On their own k-mesh, these sums have 0.43 states per eV and atom at the Fermi level.", "The resistivity times λ is 9.92 × 10⁻¹⁶ Ω m² along a, 23.6 along b and 25.4 along c, with a harmonic mean of 16.4."]}, "run_times": {"this_property": ["r²SCAN single point with band energies, 3 runs (14 atoms, 324 k-points): from 9 s (bands at 96 k-points) to 16 s (bands at 320 k-points) on 16 vCPUs (AMD EPYC), summing to 40 s.", "BoltzTraP2, band interpolation and Boltzmann transport, 2 runs (14 atoms, 7 bands): 2 s (96 irreducible k-points) and 3 s (220 irreducible k-points) on 4 vCPUs (AMD EPYC).", "Together these used 11 vCPU-minutes."]}}